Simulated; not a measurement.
{"material": "amorphous Ge₃₀Sb₁₅Se₃₇Te₁₈", "family": "infrared chalcogenide glasses", "design": {"base": "Se", "second": "Ge", "second_percent": 30, "third": "Sb", "third_percent": 15, "fourth": "Te", "fourth_percent": 18}, "nominal_atomic_percent": {"Ge": 30.0, "Sb": 15.0, "Se": 37.0, "Te": 18.0}, "method": "A learned potential (a NEP) cooled 6 melts of about 100 atoms (starting temperature 1200 K) at 0.7 K/ps, under 0.3 GPa, and another, PET-MAD, annealed them. r²SCAN+rVV10 then relaxed each glass's atoms and volume at 0 K. The melts were cooled under a load, which was chosen to bring six trial glasses near their measured densities. So fast a quench leaves more disorder than a real glass has, and the composition may really crystallise or unmix. VASP then calculated the cells in r²SCAN+rVV10 at one k-point, without spin. A cell counts as relaxed if no force is over 0.15 eV/Å. A learned potential proposes how the ions follow a strain or a field, and directions in which it slides are pinned. That can leave one cell's modulus a fifth too high. The moduli are Voigt's averages, an upper bound. Neighbours are counted within 0.4 Å of the sum of their covalent radii but not across four-membered rings, and their means are over the atoms. The mean bond length averages each kind of bond's median. The formation energy is from the elements' crystals and molecules, whose runs had their own cutoff and k-meshes, with no correction. The electrons' responses are plain r²SCAN's. The spectrum is of independent electrons on a finer mesh, with the empty bands raised by HSE06's shift. Tauc's line is fitted where α is 100,000 to 400,000 per cm. The index is at 1550 nm, from that spectrum alone. The index leaves out the defects' absorption, below the Tauc gap or under 0.25 eV in r²SCAN. A nearly gapless cell's index can be a fifth from the others'.", "check_against_measurements": {"summary": "Against measurements on chalcogenide films and glasses, this method's mean error, and its root-mean-square error in a change, were: density 3% low and 4% (32 cases, and 1 with no value); Young's modulus 14% low and 20% (32 cases); index 7% high and 11% (18 cases); dielectric constant κ 4% high and 24% (8 cases, and 2 with no value); Tauc gap 22% low and 29% (27 cases). Over amorphous materials of all sorts, they were 1% high and 2% for 50 bond lengths, and 1% high and 13% for 53 coordination numbers. Between like materials the Tauc gap did no better than predicting no change. There were too few cases to judge dielectric constant κ. No formation energy or thermal conductivity was compared.", "properties": {"density": {"bar": "met", "least_change_taken_as_resolved": "10%"}, "Young's modulus": {"bar": "missed, with an error in a change of 20%, against a bar of 13% and 44% for predicting no change", "least_change_taken_as_resolved": "22%"}, "refractive index": {"bar": "missed, with an error in a change of 11%, against a bar of 3.5% and 22% for predicting no change", "least_change_taken_as_resolved": "13%"}, "mean bond length": {"bar": "missed, with an error in a change of 2.7% among films, against a bar of 2% and 22% for predicting no change", "least_change_taken_as_resolved": "4%"}, "mean coordination number": {"bar": "missed, with an error in a change of 13% (15% among films), against a bar of 10% and 69% for predicting no change", "least_change_taken_as_resolved": "17%"}}, "failed": {"Tauc gap, between like materials": "an error in a change of 29%, against a bar of 9% and 24% for predicting no change"}}, "remarks": ["Tauc's line is fitted to the cells' mean r²SCAN spectrum of independent electrons, raised by that much, where α is 100,000 to 400,000 cm⁻¹."], "density_g_per_cm3": {"mean": 5.093, "standard_error": 0.041, "cells": 6}, "youngs_modulus_gpa": {"mean": 23.176, "standard_error": 1.351, "cells": 5}, "refractive_index": {"mean": 3.653, "standard_error": 0.096, "cells": 4}, "static_dielectric_constant": {"mean": 21.911, "standard_error": 1.051, "cells": 4}, "tauc_gap_ev": {"mean": 0.904, "standard_error": 0.076, "cells": 4}, "mean_coordination": {"mean": 2.773, "standard_error": 0.008, "cells": 6}, "mean_bond_length_angstrom": {"mean": 2.591, "standard_error": 0.009, "cells": 6}, "formation_energy_ev_per_atom": {"mean": -0.09, "standard_error": 0.002, "cells": 6}, "reuss_lower_bound_on_youngs_modulus_gpa": 21.1, "neighbours": {"Ge": {"Ge": {"number": 0.467, "median_distance_angstrom": 2.52}, "Sb": {"number": 0.189, "median_distance_angstrom": 2.732}, "Se": {"number": 1.972, "median_distance_angstrom": 2.434}, "Te": {"number": 0.889, "median_distance_angstrom": 2.68}}, "Sb": {"Ge": {"number": 0.378, "median_distance_angstrom": 2.732}, "Sb": {"number": 0.311, "median_distance_angstrom": 2.918}, "Se": {"number": 1.511, "median_distance_angstrom": 2.651}, "Te": {"number": 1.011, "median_distance_angstrom": 2.883}}, "Se": {"Ge": {"number": 1.599, "median_distance_angstrom": 2.434}, "Sb": {"number": 0.613, "median_distance_angstrom": 2.651}}, "Te": {"Ge": {"number": 1.481, "median_distance_angstrom": 2.68}, "Sb": {"number": 0.843, "median_distance_angstrom": 2.883}}}, "spectrum": {"note": "Near and below the gap it includes the defect states that so fast a quench leaves.", "photon_energy_ev": [0.4, 0.9, 1.4, 1.9, 2.4, 2.9, 3.4, 3.9], "epsilon_2": [0.0, 0.583, 3.966, 7.606, 10.932, 12.705, 13.115, 12.741]}, "notes_on_the_results": {"remarks": ["Cell 3 gave no elastic constants. They came out unstable, which this method's noise can cause.", "HSE06's highest filled and lowest empty levels at Γ, which may be a defect's, lie 1.15, 1.31, 1.05, 0.97 eV apart in the cells. It puts the six levels on each side of the gap 0.35 eV further apart, on average, than r²SCAN does.", "The cells' own indices are 3.656, 3.372, 3.744, 3.823, and those cells' mean density is 5.076 g/cm³."]}, "run_times": ["melt and quench on a learned NEP in LAMMPS, and an anneal on PET-MAD-S 1.6, 6 runs (97 to 103 atoms): 1,098 to 1,188 s each on 4 vCPUs (AMD EPYC).", "r²SCAN+rVV10 relaxation in VASP, 6 runs (97 to 103 atoms): 519 to 1,189 s each on 16 vCPUs (AMD EPYC).", "r²SCAN response to a field in VASP, 4 runs (97 to 103 atoms): 1,110 to 5,992 s each on 16 vCPUs (AMD EPYC).", "r²SCAN+rVV10 force constants in VASP, 4 runs (97 to 103 atoms): 527 to 1,047 s each on 16 vCPUs (AMD EPYC, Intel Xeon).", "r²SCAN+rVV10 elastic constants in VASP, 5 runs (97 to 103 atoms): 610 to 1,090 s each on 16 vCPUs (AMD EPYC, Intel Xeon).", "HSE06 levels in VASP, 4 runs (97 to 103 atoms): 160 to 300 s each on 16 vCPUs (AMD EPYC, Intel Xeon).", "r²SCAN optical spectrum in VASP, 4 runs (97 to 103 atoms): 339 to 609 s each on 16 vCPUs (AMD EPYC).", "r²SCAN+rVV10 elastic constants in VASP, with no result: 1,395 s on 16 vCPUs (AMD EPYC)."]}